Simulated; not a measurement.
{"formula": "Cs3CeBi2S6", "space_group": "C2/m", "property": "band gap", "method": {"name": "HSE06, without phonons or spin–orbit coupling", "program": "dft", "known_error": "We have no test on such magnets, and in our tests on 44 magnetic insulators of 3d metals HSE06 missed the measured gap by 0.7 eV on average."}, "notes": ["Spin–orbit coupling, which is left out, may narrow this gap.", "In our tests on 266 insulators with bismuth, it took 0.45 eV off the gap in the median, and up to 1.7.", "HSE06 with spin–orbit coupling isn't set up here for magnets.", "Coordinates of k are in the reciprocal axes of the conventional cell.", "The remaining notes are on the crystal's structure and ground state.", "r²SCAN leaves the 4f electron of trivalent Ce at the Fermi level, which can make an insulator a metal. A partly filled 4f shell has several states in r²SCAN, and a calculation can end in one that is up to 0.1 eV per atom above the lowest.", "The ground state's two gaps alone don't show whether spin–orbit coupling has inverted the bands.", "r²SCAN+rVV10 can choose the wrong magnetic order, or give one to a crystal that really has none."], "caution": "The crystal's structure or ground state is in some doubt; see the notes after the results.", "structure": {"cell": {"a": 7.263, "b": 12.58, "c": 8.389, "beta": 106.77}, "sites": [["Cs", "2a", 0, 0, 0], ["Cs", "4g", 0, 0.3328, 0], ["Ce", "2d", 0, 0.5, 0.5], ["Bi", "4h", 0, 0.1666, 0.5], ["S", "4i", 0.2277, 0, 0.6901], ["S", "8j", 0.2312, 0.3322, 0.6901]], "relaxed_in": "r²SCAN+rVV10", "starting_structure": "a calculated one from the Alexandria database"}, "values": {"band_gap_eV": 2.84, "gap_type": "direct", "valence_top_at": "zone-boundary point k = (0, 0, 0.5)", "conduction_bottom_at": "zone-boundary point k = (0, 0, 0.5)", "least_direct_gap_eV": 2.84, "band_gap_with_spin_orbit_eV": null}, "ground_state": {"method": "r²SCAN+rVV10", "program": "dft", "energy_above_hull_meV_per_atom": 0, "band_gap_eV": 0.86, "band_gap_with_spin_orbit_eV": 0.3, "magnetic_order": "ferromagnetic", "kind_of_order_is_decided_in_this_method": false}, "notes_on_the_results": {"notes": ["Both edges belong to the minority spin.", "The remaining notes are on the crystal's structure and ground state.", "The magnetic order is undecided, since the lowest states are too close to rank with confidence. The spins lie 7.3 Å or more apart and hardly couple, so they would be paramagnetic at all but the lowest temperatures."]}, "run_times": {"this_property": ["HSE06 single point with band energies (12 atoms, 3×3×3 k-mesh, bands at 6 k-points, spin-polarised): 4.7 min on 16 vCPUs (Intel Xeon)."]}}